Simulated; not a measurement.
{"formula": "MgAu2F8", "space_group": "P2_1/c", "property": "point defect", "of": {"defect": "Au on Mg's site"}, "method": {"name": "r²SCAN supercell at one k-point, searched from several starting structures in PBEsol, corrected for its size, and set against HSE06's band edges", "program": "VASP 6.6.1, with our DFT code for the band edges and the permittivity, and pydefect 0.10.1 for the correction"}, "notes": ["Charges from +3 to −1 were calculated, in a supercell of 88 atoms whose images lie 11.1 Å apart. There, at one mean-value k-point, away from Γ, VASP relaxed 18 defect structures with PBEsol, and then, with r²SCAN, the best at each charge that the defect held. A relaxation stops, often at its first step in the second functional, once it is predicted to gain under 4 meV more in the first or 8 meV in the second, and that gain is counted. One that runs out of steps may have up to 50 meV left. The size correction (after Kumagai and Oba) uses a static permittivity of 3.8 to 4.9 by axis.", "The band edges are HSE06's, by our DFT code, 4.2 eV apart. Aligned by the mean electrostatic potential, HSE06's valence-band top lies 1.04 eV below r²SCAN's, and its conduction-band bottom 0.67 eV above r²SCAN's, whose gap is 2.47 eV with the supercell's settings. These values leave out spin–orbit coupling, which narrows the ground state's gap by 0.14 eV. Unless it is said below, a deep level stays put while those edges move, so its depth changes by that edge's shift.", "Each charge's spin was chosen at a k-point that splits degenerate levels, and in PBEsol unless another came close there, so a higher one may be the true one. Only the nearest neighbours are listed, so longer bonds may be left out.", "The remaining notes are on the crystal's structure and ground state.", "In our tests on compounds of Rh, Ir, Pd, Pt or Au with oxygen or a halogen, the gap in r²SCAN was typically 30 to 50% narrower than HSE06's, which may itself be too wide.", "With spin–orbit coupling a gap in r²SCAN is usually too narrow, so it needn't be nearer the real one than the gap without."], "caution": "Some of these results are doubtful; see the notes after them.", "values": {"stable_charges": null, "transition_levels": null, "formation_energy_with_fermi_level_at_valence_band_top_eV": null, "formation_energy_with_fermi_level_in_mid_gap_eV": null}, "structure": {"cell": {"a": 5.494, "b": 5.543, "c": 10.694, "beta": 109.55}, "sites": [["Mg", "2a", 0, 0, 0], ["Au", "4e", 0.3715, 0.206, 0.3363], ["F", "4e", 0.0739, 0.0986, 0.19], ["F", "4e", 0.1671, 0.2109, 0.4553], ["F", "4e", 0.3251, 0.6866, 0.521], ["F", "4e", 0.4287, 0.6974, 0.2788]], "relaxed_in": "r²SCAN", "starting_structure": "a measured one from the Crystallography Open Database"}, "ground_state": {"method": "r²SCAN", "program": "our DFT code", "energy_above_hull_meV_per_atom": 0, "magnetic_order": "none"}, "notes_on_the_results": {"notes": ["The defect's levels aren't settled, since at a charge of +3 a run didn't finish or didn't settle.", "The study goes on without counting those runs of the defect, so none of the numbers below is settled. As the Fermi level rises through the gap, the defect's charge goes from +1 to 0, then −1. (+1/0) lies 1.29 eV above the valence-band top and 2.89 eV below the conduction-band bottom. (0/−1) lies 3.31 eV above the valence-band top and 0.87 eV below the conduction-band bottom.", "At a charge of +1, with two unpaired electrons and 51% of the atoms' spin on one Au, it has 6 F at 2.13 to 2.17 Å, where Mg had 6 F at 1.98 to 2.01 Å. At a charge of 0, with one unpaired electron and 64% of the atoms' spin on one Au, it has 6 F at 2.10 to 2.42 Å, where Mg had 6 F at 1.98 to 2.01 Å. At a charge of −1, it has 6 F at 2.22 to 2.37 Å, where Mg had 6 F at 1.98 to 2.01 Å.", "Formation energy, not settled: 0.34 eV with the Fermi level in mid-gap (−0.95 eV at the valence-band top and −0.52 eV at the conduction-band bottom), under the conditions of growth that favour the defect most, with chemical potentials, counted from the elements at 0 K, of −0.48 eV for Au and −9.13 eV for Mg, in equilibrium with solid Au₃F₈ from the Materials Project. Under the conditions that favour it least, it costs 0.84 eV more. Where the energy is below zero, the defect would form until it had moved the Fermi level.", "At a charge of +1 the defect can capture an electron from the conduction-band bottom, which frees 2.89 eV. Its luminescence isn't settled, since its levels aren't, so these numbers are only for information. The atoms then move, by 4.1 amu^½ Å in mass-weighted distance, and give 0.68 eV to phonons, so the emission peaks at 2.22 eV. Of that relaxation, 0.26 eV is the correction for the cell's size, mostly for the ions' polarisation beyond it. The motion and its forces are only those within the cell. By the forces that set off that motion, the phonons' mean energy is 47 meV, and so the Huang–Rhys factor is 14. That makes the band 0.42 eV wide at half its height in the cold, and 0.49 eV at 300 K. The two states' parabolas cross 1.8 eV up, which is the classical barrier to capture without light. Any error in HSE06's gap passes into these energies.", "At a charge of +3 at least one starting structure didn't settle, or rearranged the whole cell, and is left out. Where Au has a partly filled d or f shell, its levels are less sure, since r²SCAN misplaces such a shell.", "The remaining notes are on the crystal's structure and ground state.", "Learned potentials relaxed some other structures of this formula and put them higher, and DFT didn't calculate them, so one may still be lower."], "on_the_method": {"known_error": "This sort of defect wasn't checked systematically, but donors' levels deeper than 0.1 eV were 0.4 eV from measured ones on average, and anion vacancies' 0.6 eV; formation energies were 0.5 eV off for Schottky and Frenkel pairs, nearly all in halides, and a like calculation of neutral oxygen vacancies was 0.8 eV off."}}, "run_times": {"this_property": ["Our DFT code, r²SCAN single point (22 atoms, 36 k-points): 12 s on 4 vCPUs (AMD EPYC).", "Our DFT code, HSE06 single point with band energies (22 atoms, 36 k-points, bands at 4 k-points): 2.1 min on 16 vCPUs (AMD EPYC).", "Our DFT code, r²SCAN single point with band energies (22 atoms, 72 k-points, bands at 4 k-points): 19 s on 4 vCPUs (AMD EPYC).", "Our DFT code, r²SCAN DFPT Γ-point phonons, permittivity and Born charges with their ground state (22 atoms, 48 k-points, further k-points of its own for the field's response): 86 s on 16 vCPUs (AMD EPYC).", "pydefect, finite-size charge corrections, 19 runs: 2 to 3 s each on 4 vCPUs, summing to 39 s.", "Its runs, timed or not, include those on the perfect crystal, and any on an element, but not those behind its hull of competing phases."]}}